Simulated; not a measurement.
{"formula": "C4H6CuO6", "space_group": "P2_1/c", "property": "orbital make-up of the electronic states", "method": {"name": "r²SCAN+rVV10, with Löwdin's projections of the states", "program": "our DFT code", "known_error": "In our tests on 61 crystals, our DFT code and VASP agreed within 0.05 eV on a centre and 1 point on a share nine times in ten, but another choice of orbitals often changes a share by 10 to 60% of itself, and typically moves a centre by 0.1 eV, or by 0.3 for an early metal's d and 0.7 for a metal's p."}, "notes": ["Our DFT code projects the states on free atoms' orbitals, made orthogonal by Löwdin's method, and our own script averages over energy, so counts and shares are approximate.", "A shell's centre is the mean energy of the middle 80% of its filled states, over all its element's atoms, and its marks are the means around their 10% and 90% points. Its count includes its share of the bonds, so a formally empty shell has one too.", "What a shell has below the lowest energy that is counted, as in the 2s bands of N, O and F, is left out, so its count can be short.", "Energies are from the valence-band top, and states are counted down to −12 eV. A shell may have gaps between its marks, so its centre is a mean and needn't be a level. Weight in a distant band can pull a mark far out, and the centre too.", "The shares of the highest filled and the lowest empty state are means over any states that are degenerate with them. Those within 0.3 eV can differ, since a flatter band nearby can outweigh that state.", "The rest of the states lies in shells that aren't named, such as most elements' outer s, or in no orbital, as between the atoms. Most metals' empty p shells aren't projected on, so their neighbours' counts and shares take in part of that weight.", "The remaining notes are on the crystal's structure and ground state.", "r²SCAN binds monovalent Cu in oxides too weakly against divalent Cu and the metal, by about 0.1 eV for each Cu atom in our test against measurement. So it makes Cu₂O unstable against CuO and Cu, though the real one is stable.", "Without a U, the gap in r²SCAN+rVV10 of a compound with moments on an open d shell can be several times too narrow.", "r²SCAN+rVV10 can choose the wrong magnetic order, or give one to a crystal that really has none."], "caution": "The crystal's structure or ground state is in some doubt; see the notes after the results.", "structure": {"cell": {"a": 5.1, "b": 6.603, "c": 9.568, "beta": 112.81}, "sites": [["Cu", "2a", 0, 0, 0], ["H", "4e", 0.199, -0.0087, 0.4196], ["H", "4e", 0.3284, 0.195, 0.3418], ["H", "4e", 0.459, 0.1964, 0.0821], ["C", "4e", 0.1172, 0.7059, 0.2085], ["C", "4e", 0.184, 0.1543, 0.3971], ["O", "4e", 0.2265, 0.6181, 0.3338], ["O", "4e", 0.2483, 0.66, 0.6651], ["O", "4e", 0.2512, 0.2366, 0.0357]], "relaxed_in": "r²SCAN+rVV10", "starting_structure": "a measured one from the Crystallography Open Database"}, "values": {"filled_shells": {"Cu 3d": {"electrons_per_atom": 9.2, "centre_eV": -1.93, "lower_mark_eV": -4.5, "upper_mark_eV": -0.5}, "H 1s": {"electrons_per_atom": 0.5, "centre_eV": -6.01, "lower_mark_eV": -9.0, "upper_mark_eV": -2.2}, "C 2p": {"electrons_per_atom": 2.2, "centre_eV": -6.2, "lower_mark_eV": -8.5, "upper_mark_eV": -2.4}, "O 2p": {"electrons_per_atom": 4.7, "centre_eV": -4.35, "lower_mark_eV": -8.4, "upper_mark_eV": -1.4}}, "shares_within_0.3_eV_of_the_valence_band_top_percent": {"Cu 3d": 57, "O 2p": 36, "C 2p": 2, "H 1s": 1, "the rest": 4}, "shares_within_0.3_eV_of_the_conduction_band_bottom_percent": {"Cu 3d": 65, "O 2p": 27, "C 2p": 2, "the rest": 5}, "shares_of_the_highest_filled_state_percent": {"Cu 3d": 62, "O 2p": 31, "C 2p": 2, "the rest": 5}, "shares_of_the_lowest_empty_state_percent": {"Cu 3d": 65, "O 2p": 26, "C 2p": 3, "the rest": 5}, "other_spins_edge_below_the_valence_band_top_eV": 0.08, "other_spins_edge_above_the_conduction_band_bottom_eV": 2.78, "top_and_bottom_have_opposite_spins": false}, "ground_state": {"method": "r²SCAN+rVV10", "program": "our DFT code", "energy_above_hull_meV_per_atom": 152, "magnetic_order": "ferromagnetic", "kind_of_order_is_decided_in_this_method": false}, "notes_on_the_results": {"notes": ["The remaining notes are on the crystal's structure and ground state.", "Its volume ends 10% smaller and its cell's b ends 10% shorter than in the measured structure from which it began. The calculation leaves out thermal and zero-point expansion.", "The magnetic order is undecided, since the lowest states are too close to rank with confidence.", "The gap depends on the order: in r²SCAN+rVV10 and on the same k-points, another state, with opposed spins and no net moment, has a gap that is 0.06 eV wider."]}, "run_times": {"this_property": ["Our DFT code, r²SCAN+rVV10 single point with density of states (34 atoms, 60 k-points, 693-point k-mesh for the density of states, spin-polarised): 84 s on 16 vCPUs (AMD EPYC)."]}}